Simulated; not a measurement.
{"formula": "Ti3V2Al3", "space_group": "Immm", "property": "electric field gradients and quadrupole couplings", "method": {"name": "r²SCAN", "program": "dft", "known_error": "In our tests on 74 crystals, none a known magnet or with a U, 83 quadrupole couplings lay typically 10% from the measured ones, but small ones can be far off, and in four salts with nearly degenerate d orbitals Fe's Mössbauer splittings were mostly 1.6 to 3 times too large."}, "notes": ["The gradients are for atoms at rest. Vzz is the tensor's principal value of largest size. A coupling is the size of eQVzz/h, for the isotope's tabulated quadrupole moment Q (Stone, IAEA, INDC(NDS)-0833, 2021). A site's number counts its element's sites in the structure's order.", "The gradients are those of the magnetic state, whose order, uneven filling of the orbitals or slight distortion can give a site a gradient or an asymmetry that the structure's symmetry forbids. Where it makes a site's atoms differ, the largest is given. An NQR line leaves out the hyperfine field of that order, which would split it.", "The remaining notes are on the crystal's structure and ground state.", "r²SCAN can give a metal moments that are too large, or that the real one lacks, and can choose the wrong order."], "caution": "Some of these results are doubtful; see the notes after them.", "values": {"sites": {"Ti1": {"Vzz_1e21_V_per_m2": 0.81, "asymmetry": 0.26, "isotope": "49Ti", "quadrupole_coupling_size_MHz": 4.86, "highest_NQR_line_MHz": 1.03}, "Ti2": {"Vzz_1e21_V_per_m2": 1.42, "asymmetry": 0.01, "isotope": "49Ti", "quadrupole_coupling_size_MHz": 8.48, "highest_NQR_line_MHz": 1.82}, "V": {"Vzz_1e21_V_per_m2": -2.64, "asymmetry": 0.71, "isotope": "51V", "quadrupole_coupling_size_MHz": 3.32, "highest_NQR_line_MHz": 0.673}, "Al1": {"Vzz_1e21_V_per_m2": -0.39, "asymmetry": 0.89, "Vzz_axis": "along b", "isotope": "27Al", "quadrupole_coupling_size_MHz": 1.37, "highest_NQR_line_MHz": 0.37}, "Al2": {"Vzz_1e21_V_per_m2": -1.39, "asymmetry": 0.44, "Vzz_axis": "along b", "isotope": "27Al", "quadrupole_coupling_size_MHz": 4.91, "highest_NQR_line_MHz": 1.42}}}, "structure": {"cell": {"a": 3.23, "b": 4.379, "c": 17.62}, "sites": [["Ti", "2a", 0, 0, 0], ["Ti", "4j", 0.5, 0, 0.3736], ["V", "4i", 0, 0, 0.2567], ["Al", "2c", 0.5, 0.5, 0], ["Al", "4j", 0.5, 0, 0.137]], "relaxed_in": "r²SCAN", "starting_structure": "a calculated one from the Alexandria database"}, "ground_state": {"method": "r²SCAN", "program": "dft", "energy_above_hull_meV_per_atom": 58, "magnetic_order": "antiferromagnetic"}, "notes_on_the_results": {"notes": ["By Löwdin's projections, Al1's p orbital along the axis of Vzz holds 0.86 electrons, and the two across it 0.84 each on average; Al2's p orbital along the axis of Vzz holds 0.93 electrons, and the two across it 0.85 each on average. These counts move charge from anions to cations, so they compare only between sites with like neighbours, and to about 0.03 electron. In our tests an imbalance of under 0.2 electron followed the gradient poorly.", "At Ti1, Ti2 and V, a coarser mesh of k-points may change the gradient by up to a quarter, or by 0.04 × 10²¹ V/m² where it is small.", "Where the asymmetry is near 1, Vzz's sign and axis say little."]}, "run_times": {"this_property": ["r²SCAN single point with electric field gradients, 2 runs (16 atoms, spin-polarised): 68 s (352 k-points) and 1.9 min (768 k-points) on 16 vCPUs (AMD EPYC).", "r²SCAN single point (16 atoms, 352 k-points, spin-polarised): 62 s on 16 vCPUs (AMD EPYC).", "Together these used 65 vCPU-minutes."]}}